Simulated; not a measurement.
{"material": "amorphous Zr₇₉Nb₂₁", "nominal_atomic_percent": {"Nb": 21.0, "Zr": 79.0}, "how_its_cells_were_made": "The learned potential PET-MAD-S 1.6 cooled 6 melts of about 100 atoms (starting temperature 1800 to 2000 K) at 43 to 140 K/ps, with its pressure corrected to DFT's, to 45% of their starting temperature, and then to 300 K in a few ps. VASP, in r²SCAN at one k-point, without spin, then relaxed each glass's atoms and volume at 0 K. So fast a quench leaves more disorder than a real glass has, and the composition may really crystallise or unmix.", "cell": "Number 1 of 4. One cell's values scatter about the glass's.", "atoms_in_the_cell": {"Nb": 20, "Zr": 77}, "structure": {"method": "A learned potential's quench, relaxed in r²SCAN by VASP.", "cubic_cell_side_angstrom": 12.917, "positions_angstrom": {"Nb": [[5.23, 1.84, 5.91], [5.21, 3.12, 8.24], [9.14, 11.1, 9.21], [0.61, 8.43, 8.82], [7.25, 0.62, 12.54], [10.08, 4.83, 7.1], [9.5, 5.0, 11.7], [1.79, 5.74, 1.95], [1.27, 10.97, 8.96], [3.61, 5.18, 7.32], [4.52, 11.08, 9.58], [6.89, 3.23, 0.39], [3.29, 9.34, 4.61], [9.69, 8.35, 8.15], [8.79, 0.66, 10.27], [2.12, 4.59, 12.34], [10.53, 7.16, 12.66], [9.09, 4.68, 1.41], [7.0, 11.4, 1.3], [7.98, 2.76, 7.83]], "Zr": [[3.34, 0.21, 7.95], [9.82, 11.73, 12.57], [2.26, 2.58, 6.49], [11.49, 10.55, 7.77], [2.63, 3.08, 9.66], [8.71, 1.04, 2.13], [5.33, 0.81, 1.81], [3.59, 8.65, 8.14], [2.26, 6.32, 9.84], [0.22, 1.77, 8.73], [8.47, 1.72, 5.31], [0.23, 12.69, 6.64], [11.31, 6.53, 9.71], [6.76, 9.24, 3.84], [11.39, 9.49, 10.79], [0.65, 7.99, 3.49], [11.57, 2.66, 6.07], [2.18, 9.4, 1.28], [6.71, 12.43, 4.32], [3.57, 6.96, 12.63], [8.71, 7.27, 5.71], [8.3, 5.74, 8.88], [1.37, 10.0, 6.28], [7.1, 11.04, 11.13], [6.55, 3.06, 3.34], [1.08, 4.32, 4.42], [2.02, 6.94, 5.94], [3.91, 7.3, 3.04], [6.86, 9.04, 8.23], [2.09, 12.91, 1.41], [6.83, 6.17, 3.06], [10.02, 0.51, 7.63], [0.57, 1.17, 4.07], [7.56, 3.16, 10.63], [4.85, 4.42, 11.28], [0.91, 2.91, 1.54], [9.28, 10.87, 2.91], [11.61, 12.62, 10.18], [11.04, 2.72, 3.01], [4.36, 11.06, 2.66], [3.18, 12.53, 4.97], [10.74, 12.72, 4.63], [9.05, 4.49, 4.3], [5.44, 6.22, 8.99], [0.28, 4.8, 7.82], [5.16, 10.69, 6.33], [6.85, 12.78, 7.77], [0.18, 11.31, 12.51], [8.56, 8.18, 10.68], [5.36, 8.57, 10.9], [10.56, 3.28, 9.54], [11.54, 5.78, 4.41], [10.25, 2.22, 12.62], [5.36, 0.83, 10.3], [11.71, 9.34, 1.41], [5.32, 7.43, 5.93], [4.23, 4.57, 4.66], [6.98, 6.19, 12.65], [0.4, 1.67, 11.93], [8.42, 8.97, 0.61], [12.63, 4.54, 11.29], [3.25, 2.23, 3.43], [2.21, 12.87, 10.75], [4.45, 4.51, 1.48], [11.22, 9.56, 4.78], [5.51, 8.82, 0.97], [11.82, 0.09, 1.69], [6.78, 4.76, 6.17], [3.7, 2.03, 12.63], [2.36, 9.49, 11.08], [0.52, 7.45, 12.36], [11.89, 7.36, 6.71], [0.71, 11.06, 3.41], [9.61, 7.51, 2.85], [11.98, 5.44, 1.4], [4.4, 11.59, 12.53], [8.53, 10.66, 6.16]]}}, "density": {"method": "The volume that VASP's r²SCAN gave after the learned potential's quench.", "known_error": "Against 31 measured amorphous metals it was 3% high on average, and its root-mean-square error in a change was 9%.", "g_per_cm3": 6.84}, "resistivity": {"method": "Calculated by the Kubo–Greenwood formula, in r²SCAN without spin, by our plane-wave PAW DFT code, at 500 eV on a shifted 3×3×3 mesh. The formula's delta function is broadened to a half-width of 0.1 eV at 1/e of its height. The conductivity is averaged over the axes. The structure is VASP's relaxed one, with no thermal motion, so the temperature enters only by the Fermi function. Spin–orbit coupling, localisation beyond the cell, and a real sample's impurities, voids and surfaces are left out.", "known_error": "It narrowly missed our bar on 93 measured amorphous metals with under 40% of Mn, Fe and Co. It was about 10% low on average, and the root-mean-square error of the logarithm was 26% (32% among films), against 53% for one constant. By a split made afterwards, the 71 that are based on transition metals give 21% against 28%, with 83% of clearly different pairs in the right order, where our bar is 85%. All ten that measure over 300 µΩ cm came out at 0.4 to 0.7 of that. Only one of the 93 held nitrogen, and none was a boride or phosphide of an early transition metal.", "cautions": ["Some of these results are doubtful; see the notes after them."], "at_300_k_microohm_cm": 130.0, "at_other_broadenings_microohm_cm": {"0.05 eV": 131.0, "0.2 eV": 130.0, "0.4 eV": 127.0}, "notes_on_the_results": {"cautions": ["In this cell, Bragg reflections are stronger than in most of our glasses, and such partial order can lower the resistivity.", "Among the checked alloys that were calculated at 100 to 200 µΩ cm, one constant did as well as this method (22%), so a small difference from another such alloy may not be real."]}}, "density_of_states": {"method": "Our sums over the same levels, in r²SCAN without spin, by our plane-wave PAW DFT code, each broadened by exp(−x²/s²) with s = 0.15 eV, and counting both spins.", "known_error": "It wasn't checked against measurements. A measured Sommerfeld coefficient is larger than the bare one, by the electrons' coupling to vibrations and spins.", "at_the_fermi_level_per_ev_and_atom": 1.2}, "run_times": ["r²SCAN ground state and Kubo–Greenwood sums in our DFT code (97 atoms): 335 s on 16 vCPUs (AMD EPYC)."]}